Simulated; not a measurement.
{"material": "amorphous HfO₂", "defect": "V in place of Hf", "method": "These results are calculated by density functional theory, in the hybrid HSE06 unless a key names another functional. The film is modelled by 6 periodic cells, with no surface, which were chosen from 12 for a low energy and a wide gap. First the learned potential PET-MAD-S 1.6 quenched them from the melt at about 70 K/ps, with springs to keep hot anions from pairing. r²SCAN then aged each by keeping whichever of over 100 local disturbances lowered it, and r²SCAN+rVV10 relaxed it to zero stress. Plain r²SCAN then relaxed its atoms once more. Each site is a random Hf atom of a cell. The film only relaxes about the defect, and isn't melted or annealed with it, so an impurity that was there during growth may be bonded otherwise. Our plane-wave PAW DFT code relaxed each charge at fixed volume and spin, first in r²SCAN (500 eV) from distorted starts and from the neighbouring charges' structures, and then in HSE06 (450 eV) from the best of those, at Γ. Spin–orbit coupling and zero-point motion are left out. Charged cells have Kumagai and Oba's correction, and vertical levels that of Gake et al., both in our own code, with the film's dielectric constants from perturbation theory in r²SCAN, at Γ in one to three of its cells.", "known_error": "In our tests, mostly on vacancies, H and main-group guests in oxides and nitrides, a site's thermodynamic level in HSE06 moved by 0.05 eV in VASP at the same structures (root mean square), by 0.2 in a cell four times as large, and by 0.2 with 60% more starts, which moved a mean of six sites by 0.1. Most hardly moved, and a few by 1 eV or more. Those starts moved HSE06's vertical levels by 0.4 eV, and formation energies in both HSE06 and r²SCAN by 0.2, apart from two sites in Si₃N₄. Where we compared them, HSE06's gaps of such cells lay from about 1.5 eV under measured ones (SiO₂ and AlN) to about 1 over (Nb₂O₅), so whether a level near an edge is in a real film's gap isn't settled.", "check_against_measurements": "In HSE06, eleven vertical levels in amorphous oxides were 0.9 eV from measured absorption, photoemission and detrapping energies (root mean square), which misses our bar of 0.6, though an absorption also has the attraction that these leave out. The error in a change was 1.2 eV, against 2.1 for predicting none. HSE06's thermodynamic levels in two silicate glasses failed against redox potentials in melts: under 80% of pairs were in order, and changes were worse than predicting none. A melt compensates each charge and these cells don't, and the errors follow the defect's charge, by about 1 eV for each unit.", "definitions": "A level is the Fermi level at which two relaxed charges are equal in energy, whatever barrier lies between them. A vertical level keeps the atoms of its first charge, and has no attraction between electron and hole. Each method's edges are its own highest filled and lowest empty levels of the same cell with nothing added. They can be tail states, and they and the film's own traps can lie on the miscoordinated atoms that a fast quench leaves. U is the level at which a charge gains an electron less that at which it loses one. It is given only at sites where every carrier is on or beside the defect, and the spin on the V changes in both steps with no bond between anions made or broken, so its mean needn't be the difference of the mean levels. A carrier counts as spread if under about half of it lies in a sphere of 15 atoms' volume. So small a cell can't hold a shallow, hydrogen-like state. A state with no unpaired electron is spin-restricted. Each method has its own state of each charge, which is the lowest that it found, except that one with a spread carrier has to be 0.7 eV lower to count, and one with a carrier trapped elsewhere 0.5 eV. Charges that weren't tried can be lower, as the film itself can trap further carriers. A bond is any contact within 0.45 Å of the covalent radii's sum that no third atom bridges at over 80°. Formation energies have the Fermi level at the method's own valence edge, and exchange atoms with bcc V and hcp Hf. They leave out what the glass itself gained, where undoing the defect shows a gain. If the V held all the change, its formal valence would be the charge plus 4. An atom's spin or share is that in its Voronoi cell.", "charges_tried": ["+1", "0", "−1", "−2"], "site": "1 of 6", "place_angstrom": [6.95, 5.21, 3.91], "bonds_of_the_Hf_that_was_there_in_r2scan": "O at 2.08, O at 2.10, O at 2.13, O at 2.15, O at 2.16, O at 2.17, O at 2.24 Å", "the_host_cells_atoms_by_number_of_bonds_in_r2scan": {"Hf": {"6": 14, "7": 14, "8": 8}, "O": {"2": 1, "3": 41, "4": 29, "5": 1}}, "structure_before_relaxing_made_from_the_r2scan_host": {"lattice_angstrom": [[10.566, 0.143, -0.157], [0.142, 10.863, -0.103], [-0.16, -0.101, 11.085]], "positions_angstrom": {"Hf1": [2.83, 9.88, 4.2], "Hf2": [1.1, 7.46, 5.82], "Hf3": [1.39, 3.92, 6.67], "Hf4": [3.85, 0.9, 6.82], "Hf5": [7.63, 8.93, 0.02], "Hf6": [0.51, 0.97, 2.54], "Hf7": [5.43, 5.91, 0.82], "Hf8": [6.88, 2.79, 9.57], "Hf9": [0.2, 3.37, 9.79], "Hf10": [7.76, 5.95, 9.0], "Hf11": [4.7, 8.28, 9.58], "Hf12": [6.27, 1.46, 5.02], "Hf13": [2.4, 4.17, 1.29], "Hf14": [4.3, 10.54, 1.34], "Hf15": [9.91, 8.02, 3.05], "Hf16": [9.15, 10.54, 5.29], "Hf17": [3.37, 2.3, 9.87], "Hf18": [4.66, 7.24, 6.59], "Hf19": [7.89, 0.35, 2.36], "Hf20": [9.37, 0.56, 10.02], "Hf21": [6.86, 10.21, 8.13], "Hf22": [10.09, 8.23, 8.78], "Hf23": [8.76, 3.55, 6.16], "Hf24": [6.33, 8.5, 3.11], "Hf25": [0.06, 4.59, 3.46], "Hf26": [2.98, 2.38, 4.25], "Hf27": [1.3, 10.69, 7.79], "Hf28": [5.25, 2.62, 1.64], "Hf29": [8.43, 3.65, 1.19], "Hf30": [0.07, 6.25, 0.44], "Hf31": [7.87, 7.48, 5.91], "Hf32": [2.57, 5.91, 9.0], "Hf33": [5.49, 4.24, 6.86], "Hf34": [1.37, 9.25, 11.39], "Hf35": [3.57, 5.76, 3.68], "O36": [3.37, 9.23, 10.92], "O37": [9.57, 8.49, 5.09], "O38": [4.22, 0.54, 4.81], "O39": [8.63, 4.25, 3.15], "O40": [2.27, 2.12, 6.36], "O41": [9.65, 5.28, 9.69], "O42": [1.65, 5.54, 2.61], "O43": [7.63, 1.1, 8.89], "O44": [7.4, 4.0, 7.93], "O45": [3.64, 5.94, 1.58], "O46": [0.39, 12.24, 8.94], "O47": [6.81, 3.52, 5.24], "O48": [5.11, 5.43, 5.17], "O49": [10.19, 3.73, 7.6], "O50": [8.99, 2.66, 10.37], "O51": [10.46, 3.65, 5.08], "O52": [4.62, 2.68, 5.79], "O53": [3.1, 7.26, 5.18], "O54": [4.35, 1.15, 11.2], "O55": [5.33, 8.9, 7.7], "O56": [0.48, 11.11, 0.58], "O57": [2.15, -0.59, 2.12], "O58": [1.9, 2.61, -0.04], "O59": [2.14, 3.74, 8.69], "O60": [1.23, 8.68, 4.12], "O61": [7.28, 10.46, 4.15], "O62": [7.04, 4.73, 10.56], "O63": [3.84, 1.41, 2.5], "O64": [6.16, 7.8, 1.01], "O65": [2.97, 0.69, 8.67], "O66": [1.38, 2.88, 2.81], "O67": [6.01, 9.84, 10.01], "O68": [10.43, 4.32, 0.96], "O69": [8.49, 10.78, 0.35], "O70": [8.93, 7.05, 7.67], "O71": [0.64, 8.7, 7.35], "O72": [0.51, 8.13, 1.46], "O73": [8.61, 9.6, 9.19], "O74": [5.5, 6.5, 3.01], "O75": [8.98, 7.48, 10.52], "O76": [10.68, 6.4, 4.44], "O77": [6.57, 1.85, 3.04], "O78": [4.28, 3.85, 0.23], "O79": [2.4, 4.37, 4.91], "O80": [1.57, 5.08, 10.73], "O81": [3.95, 5.31, 7.51], "O82": [3.97, 3.81, 2.96], "O83": [7.83, 7.12, 3.82], "O84": [8.25, 5.44, 5.61], "O85": [5.99, 8.08, 5.23], "O86": [9.84, 10.76, 3.3], "O87": [0.06, 11.17, 6.43], "O88": [6.11, -0.6, 1.78], "O89": [9.62, 6.34, 2.04], "O90": [6.39, 6.3, 7.3], "O91": [4.21, 6.37, 10.19], "O92": [3.28, 7.69, 8.19], "O93": [6.61, 7.43, 9.67], "O94": [6.91, 2.36, 0.45], "O95": [5.85, 0.65, 6.95], "O96": [9.22, 1.97, 2.02], "O97": [1.09, 7.4, 10.07], "O98": [8.2, 1.56, 5.74], "O99": [6.47, 4.42, 1.95], "O100": [8.0, 9.49, 6.66], "O101": [0.52, 9.84, 9.56], "O102": [8.29, 8.94, 2.13], "O103": [1.32, 5.94, 7.26], "O104": [1.69, 0.76, 4.18], "O105": [2.78, 10.13, 6.31], "O106": [4.37, 9.18, 3.05], "O107": [5.03, 2.86, 8.65], "V108": [6.95, 5.21, 3.91]}}, "gap_in_hse06_ev": 5.63, "gap_in_r2scan_ev": 4.49, "levels": [{"charges": "+1/0", "above_valence_edge_in_hse06_ev": 1.53, "below_conduction_edge_in_hse06_ev": 4.1, "above_valence_edge_in_r2scan_ev": 1.3}, {"charges": "0/−1", "above_valence_edge_in_hse06_ev": 2.44, "below_conduction_edge_in_hse06_ev": 3.19, "above_valence_edge_in_r2scan_ev": 2.03}, {"charges": "−1/−2", "above_valence_edge_in_hse06_ev": 4.46, "below_conduction_edge_in_hse06_ev": 1.17, "above_valence_edge_in_r2scan_ev": 3.75}], "vertical_levels": [{"from_charge": "+1", "to_charge": "0", "above_valence_edge_in_hse06_ev": 2.43, "below_conduction_edge_in_hse06_ev": 3.2}, {"from_charge": "0", "to_charge": "+1", "above_valence_edge_in_hse06_ev": 0.67, "below_conduction_edge_in_hse06_ev": 4.97}, {"from_charge": "0", "to_charge": "−1", "above_valence_edge_in_hse06_ev": 3.64, "below_conduction_edge_in_hse06_ev": 1.99}, {"from_charge": "−1", "to_charge": "0", "above_valence_edge_in_hse06_ev": 1.4, "below_conduction_edge_in_hse06_ev": 4.24}, {"from_charge": "−1", "to_charge": "−2", "above_valence_edge_in_hse06_ev": 5.72, "below_conduction_edge_in_hse06_ev": -0.09, "notes_on_hse06": ["Here it lies within the conduction band."]}, {"from_charge": "−2", "to_charge": "−1", "above_valence_edge_in_hse06_ev": 3.22, "below_conduction_edge_in_hse06_ev": 2.41}], "u_by_charge_in_hse06_ev": {"0": 0.91, "−1": 2.02}, "states_in_hse06": [{"charge": "+1", "unpaired_electrons": 0, "lowest_of_the_charges_tried_at_fermi_levels": "below 1.53 eV", "formation_energy_in_r2scan_ev": 2.95, "correction_included_in_hse06_ev": -0.12, "bonds_of_the_added_V": "O at 1.77, O at 1.80, O at 1.98, O at 2.00, O at 2.06, O at 2.14, O at 2.27 Å", "unpaired_electrons_tried_in_either_method": [0], "starts": {"HSE06": 1, "r²SCAN": 6}, "largest_force_ev_per_angstrom": 0.011, "relaxed_positions_of_atoms_that_moved_over_0.15_angstrom": {"Hf15": [10.06, 8.13, 3.04], "O37": [9.4, 8.51, 4.97], "O39": [8.5, 4.45, 3.18], "O47": [6.83, 3.58, 5.07], "O74": [5.62, 6.32, 3.04], "O83": [7.73, 6.87, 3.82]}}, {"charge": "0", "unpaired_electrons": 1, "carriers": "on or beside the defect", "lowest_of_the_charges_tried_at_fermi_levels": "above 1.53 eV and below 2.44 eV", "formation_energy_in_r2scan_ev": 4.25, "bonds_of_the_added_V": "O at 1.84, O at 1.90, O at 2.01, O at 2.06, O at 2.07, O at 2.18, O at 2.37 Å", "atoms_with_most_spin": [{"atom": "V108", "spin": 1.02}], "unpaired_electrons_tried_in_either_method": [1], "starts": {"HSE06": 1, "r²SCAN": 6}, "largest_force_ev_per_angstrom": 0.048, "relaxed_positions_of_atoms_that_moved_over_0.15_angstrom": {"O39": [8.55, 4.38, 3.16], "O74": [5.61, 6.38, 3.02]}}, {"charge": "−1", "unpaired_electrons": 2, "carriers": "on or beside the defect", "lowest_of_the_charges_tried_at_fermi_levels": "above 2.44 eV and below 4.46 eV", "formation_energy_in_r2scan_ev": 6.29, "correction_included_in_hse06_ev": 0.28, "bonds_of_the_added_V": "O at 2.02, O at 2.04, O at 2.07, O at 2.15, O at 2.16, O at 2.20, O at 2.28 Å", "atoms_with_most_spin": [{"atom": "V108", "spin": 1.88}], "unpaired_electrons_tried_in_either_method": [0, 2], "starts": {"HSE06": 1, "r²SCAN": 10}, "largest_force_ev_per_angstrom": 0.035}, {"charge": "−2", "unpaired_electrons": 3, "carriers": "on or beside the defect", "lowest_of_the_charges_tried_at_fermi_levels": "above 4.46 eV", "formation_energy_in_r2scan_ev": 10.03, "correction_included_in_hse06_ev": 0.72, "bonds_of_the_added_V": "O at 2.06, O at 2.09, O at 2.14, O at 2.26, O at 2.28, O at 2.39, O at 2.49 Å", "atoms_with_most_spin": [{"atom": "V108", "spin": 2.66}], "unpaired_electrons_tried_in_either_method": [1, 3], "starts": {"HSE06": 1, "r²SCAN": 10}, "largest_force_ev_per_angstrom": 0.043, "relaxed_positions_of_atoms_that_moved_over_0.15_angstrom": {"O74": [5.37, 6.62, 2.97], "V108": [7.08, 5.13, 4.0]}}]}